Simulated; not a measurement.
{"formula": "CsRbThCl6", "space_group": "P-31c", "property": "electric field gradients and quadrupole couplings", "method": {"name": "r²SCAN+rVV10", "program": "dft", "known_error": "In our tests on 74 crystals, 83 quadrupole couplings of various elements lay typically 10% from the measured ones, and within 25% four times in five, though small ones can be far off."}, "notes": ["The gradients are for atoms at rest. Vzz is the tensor's principal value of largest size. A coupling is the size of eQVzz/h, for the isotope's tabulated quadrupole moment Q (Stone, IAEA, INDC(NDS)-0833, 2021).", "Spin–orbit coupling is left out, which can move the gradients at and beside Th. In our tests it moved some heavy elements' by next to nothing, and Bi's in Bi₂Se₃ by over half.", "We haven't compared a gradient at Th with measurement, so the known error doesn't cover it.", "The remaining notes are on the crystal's structure and ground state.", "The gap of a halide in r²SCAN+rVV10 is typically 25 to 35% too narrow, by our tests."], "values": {"sites": {"Cs": {"Vzz_1e21_V_per_m2": 5.55, "asymmetry": 0.0, "isotope": "133Cs", "quadrupole_coupling_size_MHz": 0.46, "highest_NQR_line_MHz": 0.099}, "Rb": {"Vzz_1e21_V_per_m2": 2.15, "asymmetry": 0.0, "isotope": "87Rb", "quadrupole_coupling_size_MHz": 6.93, "highest_NQR_line_MHz": 3.47}, "Th": {"Vzz_1e21_V_per_m2": 7.44, "asymmetry": 0.0, "isotope": "229Th", "quadrupole_coupling_size_MHz": 559, "highest_NQR_line_MHz": 168}, "Cl": {"Vzz_1e21_V_per_m2": 2.74, "asymmetry": 0.31, "Vzz_axis": "towards a neighbouring Th", "isotope": "35Cl", "quadrupole_coupling_size_MHz": 5.4, "highest_NQR_line_MHz": 2.75}}}, "structure": {"cell": {"a": 8.142, "c": 12.237}, "sites": [["Cs", "2b", 0, 0, 0], ["Rb", "2c", "1/3", "2/3", 0.25], ["Th", "2d", "2/3", "1/3", 0.25], ["Cl", "12i", 0.0539, 0.3991, 0.6266]], "relaxed_in": "r²SCAN+rVV10", "starting_structure": "a calculated one from the Alexandria database"}, "ground_state": {"method": "r²SCAN+rVV10", "program": "dft", "energy_above_hull_meV_per_atom": 87, "magnetic_order": "none"}, "notes_on_the_results": {"notes": ["By Löwdin's projections, Cl's p orbital along the axis of Vzz holds 1.75 electrons, and the two across it 1.86 each on average. These counts move charge from anions to cations, so they compare only between sites with like neighbours, and to about 0.03 electron. In our tests an imbalance of under 0.2 electron followed the gradient poorly."]}, "run_times": {"this_property": ["r²SCAN+rVV10 single point with electric field gradients (18 atoms, 75 k-points): 14 s on 16 vCPUs (Intel Xeon).", "r²SCAN+rVV10 single point (18 atoms, 75 k-points): 11 s on 16 vCPUs (Intel Xeon).", "Together these used 6.7 vCPU-minutes."]}}